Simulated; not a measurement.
{"formula": "Tl6SeI4", "space_group": "P4/mnc", "property": "relaxed structure and ground state", "method": {"name": "LAK", "program": "VASP 6.6.1", "in_general": "The crystal is relaxed with density functional theory in VASP, a plane-wave PAW code, using LAK, a meta-GGA functional, with spin. DFT starts from a learned potential's guess (PET-MAD or PET-OMat) where that lies near the starting structure, and from the starting structure too where the guess goes far. A few collinear magnetic orders are tried wherever a moment survives, and the relaxation keeps the starting symmetry unless such an order lowers it. All this is at 0 K, for perfectly ordered crystals, without zero-point energy, spin–orbit coupling, a Hubbard U or long-range dispersion forces. VASP gives the energies, forces and stresses, and our own optimiser moves the atoms and the cell, with the stress corrected for the finite cutoff.", "caveats": ["Spin–orbit coupling, which is left out, may narrow this gap. In our tests on 202 insulators with thallium, pooled over methods from PBE and r²SCAN to hybrids and G₀W₀, it took 0.15 eV off the gap in the median, and up to 1.0."]}, "structure": {"cell": {"a": 9.611, "c": 10.096}, "sites": [["Tl", "4e", 0, 0, 0.3003], ["Tl", "8h", 0.1044, 0.3114, 0], ["Se", "2a", 0, 0, 0], ["I", "8g", 0.1656, 0.6656, 0.25]], "relaxed_in": "LAK", "starting_structure": "a measured one from the Crystallography Open Database", "before_relaxation": {"space_group": "P4/mnc", "cell": {"a": 9.178, "c": 9.675}, "sites": [["Tl", "4e", 0, 0, 0.3054], ["Tl", "8h", 0.1095, 0.317, 0], ["Se", "2a", 0, 0, 0], ["I", "8g", 0.163, 0.663, 0.25]]}}, "values": {"volume_Å3_per_atom": 42.39, "density_g_per_cm3": 6.46, "formation_energy_eV_per_atom": -0.766, "band_gap_eV": 2.14, "least_direct_gap_eV": 2.14, "magnetic_order": "none"}, "measured": ["Measured at an unlisted temperature: a = 9.178 Å and c = 9.675 Å (Johnsen et al., Journal of the American Chemical Society, 2011; COD 4106340). The relaxed volume is 14.4% larger. In the measured cell, the relaxed fractional coordinates put every atom within 0.07 Å of its measured place."], "notes_on_the_results": {"notes": ["Relaxed Tl₆SeI₄: space group P4/mnc, 22 atoms in the primitive cell, 42.39 Å³ per atom, 6.46 g/cm³", "Neighbours: Tl1 has 1 Se at 3.03 Å and 4 I at 3.62 Å. Tl2 has 1 Se at 3.16 Å, 6 I (2 at 3.63, 2 at 3.64 and 2 at 4.28 Å) and 1 Tl at 4.14 Å. Se has 6 Tl (2 at 3.03 and 4 at 3.16 Å). I has 8 Tl (6 at 3.62 to 3.64 and 2 at 4.28 Å).", "Formation energy: −0.766 eV per atom, from hcp Tl (space group P6_3/mmc), trigonal Se (space group P3_121) and solid I₂ (space group Cmce).", "Magnetism: no moments survive from a start with parallel spins.", "Band gap (LAK): 2.14 eV, direct, at Γ. Spin–orbit coupling, which is left out, may narrow this gap. In our tests on 202 insulators with thallium, pooled over methods from PBE and r²SCAN to hybrids and G₀W₀, it took 0.15 eV off the gap in the median, and up to 1.0."]}, "run_times": {"this_calculation": ["VASP, LAK single point (22 atoms, 8 k-points, spin-polarised, light settings): 11 min on 4 vCPUs (AMD EPYC).", "The learned potential PET-OMat, finite-difference Hessian to precondition DFT's relaxation, 2 runs (22 atoms): 8 to 13 s each on 4 vCPUs (AMD EPYC).", "VASP, LAK relaxation, 2 runs (22 atoms): 15 min (36 k-points, 4 steps) and 16 min (8 k-points, 6 steps) on 16 vCPUs.", "VASP, LAK single point with band energies (22 atoms, 3×3×3 k-mesh, bands at 33 k-points): 18 min on 16 vCPUs (AMD EPYC).", "Together these used 14 vCPU-hours."]}}